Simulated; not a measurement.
{"formula": "NaLiAl2Te4", "space_group": "I-42m", "property": "point defect", "of": {"defect": "Te vacancy"}, "method": {"name": "r²SCAN+rVV10 supercell at one k-point, searched from several starting structures in PBEsol, corrected for its size, and set against HSE06's band edges", "program": "VASP 6.6.1, with our DFT code for the band edges and the permittivity, and pydefect 0.10.1 for the correction", "known_error": "Seven anion vacancies' levels were 0.6 eV from measured ones on average; formation energies were 0.5 eV off for Schottky and Frenkel pairs, nearly all in halides, and a like calculation of neutral oxygen vacancies was 0.8 eV off."}, "notes": ["Charges from +2 to −2 were calculated, in a supercell of 48 atoms whose images lie 11.8 Å apart. There, at one mean-value k-point, away from Γ, VASP relaxed twelve defect structures with PBEsol, and then, with r²SCAN+rVV10, the best at each charge that the defect held. A relaxation stops, often at its first step in the second functional, once it is predicted to gain under 4 meV more in the first or 8 meV in the second, and that gain is counted. One that runs out of steps may have up to 50 meV left. The size correction (after Kumagai and Oba) uses a static permittivity of 6.5 to 7.9 by axis.", "The remaining notes are on the crystal's structure and ground state.", "The gap in r²SCAN+rVV10 is typically 20 to 30% too narrow, by our tests."], "caution": "Some of these results are doubtful; see the notes after them.", "values": {"stable_charges": null, "transition_levels": null, "formation_energy_with_fermi_level_at_valence_band_top_eV": null, "formation_energy_with_fermi_level_in_mid_gap_eV": null}, "structure": {"cell": {"a": 6.027, "c": 13.905}, "sites": [["Na", "2a", 0, 0, 0], ["Li", "2b", 0, 0, 0.5], ["Al", "4d", 0, 0.5, 0.25], ["Te", "8i", 0.2377, 0.2377, 0.3617]], "relaxed_in": "r²SCAN+rVV10", "starting_structure": "a calculated one from the Alexandria database"}, "ground_state": {"method": "r²SCAN+rVV10", "program": "our DFT code", "energy_above_hull_meV_per_atom": 59, "magnetic_order": "none"}, "notes_on_the_results": {"notes": ["The band edges are HSE06's, by our DFT code, 2.1 eV apart. Aligned by the mean electrostatic potential, HSE06's valence-band top lies 0.31 eV below r²SCAN+rVV10's, and its conduction-band bottom 0.08 eV above r²SCAN+rVV10's, whose gap is 1.74 eV with the supercell's settings. These values leave out spin–orbit coupling, which narrows the ground state's gap by 0.10 eV. Unless it is said below, a deep level stays put while those edges move, so its depth changes by that edge's shift.", "The defect's levels aren't settled, since at a charge of +2 the whole cell rearranged. Started from the same rearrangement, the perfect supercell gains nothing that matters in PBEsol, so the rearrangement is the defect's own, and reaches too far for this cell.", "The study goes on without counting those runs of the defect, so none of the numbers below is settled. That leaves no calculated state at a charge of +2, though one there may be stable. It may lie far lower, so any formation energy below may be far too high, and any charge beyond those that were calculated is a guess. As the Fermi level rises through the gap, the defect's charge goes from 0 to −1. (0/−1) lies 1.91 eV above the valence-band top and 0.22 eV below the conduction-band bottom.", "At a charge of 0, its 2 nearest Al (at first 2.64 Å away) move about 0.45 Å inwards, its nearest Li (at first 2.79 Å away) moves about 0.65 Å outwards, and its nearest Na (at first 2.95 Å away) moves about 0.5 Å inwards. At a charge of −1, with one unpaired electron and 49% of the atoms' spin on two Al, its 2 nearest Al (at first 2.64 Å away) move about 0.5 Å inwards, its nearest Li (at first 2.79 Å away) moves about 0.4 Å outwards, and its nearest Na (at first 2.95 Å away) moves about 0.85 Å inwards.", "Formation energy, not settled: 1.84 eV with the Fermi level in mid-gap (1.84 eV at the valence-band top and 1.63 eV at the conduction-band bottom), under the conditions of growth that favour the defect most, with a chemical potential, counted from the element at 0 K, of −1.01 eV for Te, in equilibrium with elemental Al, solid NaAlTe₂ from the Materials Project and solid Na₃AlTe₃ from the Materials Project. Under the conditions that favour it least, it costs 0.84 eV more. These energies put the crystal 59 meV per atom above its competing phases of other formulas, so it is taken as level with them, which narrows the chemical potentials' range or fixes them.", "At a charge of −1 the defect can capture a hole from the valence-band top, which frees 1.91 eV. Its luminescence isn't settled, since its levels aren't, so these numbers are only for information. The atoms then move, by 10.1 amu^½ Å in mass-weighted distance, and give 0.44 eV to phonons, so the emission peaks at 1.47 eV. Of that relaxation, 0.08 eV is the correction for the cell's size, mostly for the ions' polarisation beyond it. The motion and its forces are only those within the cell. By the forces that set off that motion, the phonons' mean energy is 21 meV, and so the Huang–Rhys factor is 21. That makes the band 0.22 eV wide at half its height in the cold, and 0.36 eV at 300 K. The two states' parabolas cross 1.2 eV up, which is the classical barrier to capture without light. Any error in HSE06's gap passes into these energies.", "At a charge of +2 at least one starting structure didn't settle, or rearranged the whole cell, and is left out.", "These further numbers aren't settled. A state at a charge of +2 isn't counted, since the whole cell rearranged. If it is counted, then by r²SCAN+rVV10's own states, at +2, +1, 0, −1 and −2, (+2/0) lies 1.04 eV above the valence-band top."]}, "run_times": {"this_property": ["Our DFT code, r²SCAN single point, 2 runs (8 atoms): 8 s (36 k-points) and 12 s (147 k-points) on 4 vCPUs (Intel Xeon).", "Our DFT code, r²SCAN single point with band energies, 5 runs (8 atoms): from 9 s (36 k-points, bands at 5 k-points) to 17 s (36 k-points, bands at 14 k-points) on 4 vCPUs (Intel Xeon), summing to 62 s.", "Our DFT code, HSE06 single point with band energies (8 atoms, 75 k-points, bands at 2 k-points): 37 s on 16 vCPUs (AMD EPYC).", "Our DFT code, r²SCAN DFPT Γ-point phonons, permittivity and Born charges with their ground state (8 atoms, 75 k-points, further k-points of its own for the field's response): 76 s on 16 vCPUs (Intel Xeon).", "pydefect, finite-size charge corrections, 14 runs: 2 to 3 s each on 4 vCPUs (AMD EPYC), summing to 30 s.", "Its runs, timed or not, include those on the perfect crystal, and any on an element, but not those behind its hull of competing phases."]}}